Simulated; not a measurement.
{"formula": "NaLiAl4Si2O10(OH)2", "space_group": "C2", "property": "spin–orbit splittings at the band edges", "method": {"name": "r²SCAN with spin–orbit coupling", "program": "dft", "known_error": "In our tests on 11 semiconductors with no atom heavier than tellurium, r²SCAN's split-off energies were typically 5% under the measured ones (in Carrier and Wei, arXiv:cond-mat/0403409), while its gaps are usually too narrow, and its spin splittings have had only one test against measurement (Sakano et al., arXiv:1205.3005)."}, "notes": ["The bands, and so the gap, were made self-consistent with spin–orbit coupling, with no atom moved.", "Coordinates of k are in the reciprocal axes of the conventional cell.", "The remaining notes are on the crystal's structure and ground state.", "The gap in r²SCAN is typically 20 to 30% too narrow, by our tests."], "values": {"r²SCAN_gap_without_the_coupling_eV": 6.15, "r²SCAN_gap_with_the_coupling_eV": 6.14, "valence_top_at": "near k = (0.19, 0, 0.17)", "conduction_bottom_at": "Γ", "valence_spin_splitting_meV": 1, "conduction_spin_splitting_meV": 0, "conduction_spin_splitting_coefficient_α_eV_Å": "under 0.05"}, "structure": {"cell": {"a": 5.113, "b": 8.857, "c": 19.287, "beta": 95.16}, "sites": [["Na", "2a", 0, 0.0006, 0], ["Na", "2b", 0, 0.1739, 0.5], ["Li", "4c", 0.2408, 0.3411, 0.75], ["Al", "4c", 0.037, 0.5083, 0.6076], ["Al", "4c", 0.0401, 0.3354, 0.1075], ["Al", "4c", 0.2426, 0.5022, 0.25], ["Al", "4c", 0.246, 0.6727, 0.75], ["H", "4c", 0.0422, 0.0045, 0.1515], ["H", "4c", 0.0537, 0.1681, 0.6515], ["Si", "4c", 0.0322, 0.6665, 0.1064], ["Si", "4c", 0.0437, 0.8389, 0.6064], ["O", "4c", 0.0492, 0.5241, 0.699], ["O", "4c", 0.0474, 0.6552, 0.1931], ["O", "4c", 0.0511, 0.0173, 0.2013], ["O", "4c", 0.0559, 0.1573, 0.7013], ["O", "4c", 0.0969, 0.8381, 0.6931], ["O", "4c", 0.1034, 0.3367, 0.199], ["O", "4c", 0.1457, 0.5098, 0.078], ["O", "4c", 0.1491, 0.6804, 0.5777], ["O", "4c", 0.2053, 0.8091, 0.0846], ["O", "4c", 0.2081, 0.9782, 0.5775], ["O", "4c", 0.2276, 0.1888, 0.0772], ["O", "4c", 0.2321, 0.3579, 0.5847]], "relaxed_in": "r²SCAN", "starting_structure": "a calculated one from the Open Quantum Materials Database"}, "ground_state": {"method": "r²SCAN", "program": "dft", "energy_above_hull_meV_per_atom": 0, "magnetic_order": "none"}, "notes_on_the_results": {"notes": ["Without the coupling, neither edge is a threefold level that lies clear of the other bands, so no split-off energy is given.", "Spins at the valence edge: the band's two branches lie 1.4 meV apart. The edge is a valley away from the k-points at which time reversal makes them meet, so it has no linear coefficient.", "Spins at the conduction edge: the band's two branches lie within 1 meV of each other. Near Γ they have no splitting that is linear in k, or one with a coefficient under 0.05 eV Å."]}, "run_times": {"this_property": ["r²SCAN+SOC single point with band energies (44 atoms, 24 k-points, with a search for the band edges over many further k-points): 2.1 min on 16 vCPUs (Intel Xeon)."]}}